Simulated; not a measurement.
{"formula": "Sc2HfRu3", "space_group": "P-3m1", "property": "optical response and colour of a metal", "method": {"name": "r²SCAN", "program": "dft", "known_error": "In our tests on 21 metals, its reflectance near 633 nm missed the measured one by 4 percentage points in the median, but by 19 to 28 in copper, TiN and AuAl₂, and in an earlier test by 38 in VN."}, "notes": ["The spectrum is that of independent particles, without local fields or spin–orbit coupling. The free electrons' damping isn't calculated, but taken as 0.1 eV. The transitions between bands are smeared by 0.1 eV, and their lifetimes, which would smooth peaks and dips, are left out.", "A reflectance is a flat surface's at normal incidence, and the colour is that of its mirror reflection in daylight. They and ε are means over polarisations. The film is free-standing and has that mean ε, and the sunlight is AM1.5G. The sphere is far smaller than the wavelength, and a value for a range is a mean over photon energy. The dip is the lowest clear local minimum from 390 to 750 nm, and its place is only rough.", "The lowest plasmon is taken as the first energy at which ε₁ rises through zero with an ε₂ under 2, or under 5 if that zero is sharp. The strongest peak of energy loss can lie far higher. Over 8 eV ε₁ often grazes zero, so the plasmon can be many eV wide, and another zero could have counted. Its energy hasn't been tested against measurement."], "values": {"unscreened_plasma_energy_of_free_electrons_eV": 5.94, "least_unscreened_plasma_energy_over_polarisations_eV": 5.83, "polarisation_of_plasmon_and_onset": "none, as they are those of the mean ε", "lowest_plasmon_eV": 11.57, "interband_onset_eV": null, "reflectance_percent": {"450 nm": 41, "550 nm": 46, "633 nm": 42, "650 nm": 40}, "permittivity_at_633_nm": {"ε1": 9.2, "ε2": 13}, "dip_in_reflectance": {"wavelength_nm": 720, "reflectance_percent": 34}, "interband_ε2": {"0.5 eV": 40, "0.75 eV": 15, "1 eV": 5.6, "1.25 eV": 3.9, "1.5 eV": 9.0, "2 eV": 14, "3 eV": 14, "5 eV": 14}, "colour_CIELAB": {"L*": 73, "a*": -5, "b*": 3, "C*": 6}, "sunlight_absorbed_by_an_opaque_piece_percent": 43, "daylight_through_a_10_nm_film_percent": 27, "width_of_hyperbolic_range_eV": 0.0, "absorption_of_a_small_sphere_in_water_um2_per_um3": {"400 to 700 nm": 12, "700 to 1350 nm": 10}, "mean_interband_ε2_from_800_to_2500_nm": 12}, "structure": {"cell": {"a": 4.531, "c": 11.085}, "sites": [["Sc", "1a", 0, 0, 0], ["Sc", "1b", 0, 0, 0.5], ["Sc", "2d", "1/3", "2/3", 0.1639], ["Hf", "2d", "1/3", "2/3", 0.6679], ["Ru", "2c", 0, 0, 0.2523], ["Ru", "2d", "1/3", "2/3", 0.4169], ["Ru", "2d", "1/3", "2/3", 0.9143]], "relaxed_in": "r²SCAN", "starting_structure": "a calculated one from the Alexandria database"}, "ground_state": {"method": "r²SCAN", "program": "dft", "energy_above_hull_meV_per_atom": 1, "magnetic_order": "none"}, "notes_on_the_results": {"notes": ["The free electrons' plasma energy is 5.94 eV (5.8 across c and 6.2 along c). The mean ε₁ first rises through zero at 1.59 eV, but with an ε₂ of 9.5 that is too damped to count as a plasmon. The lowest zero that is sharp, or has little loss, is the plasmon at 11.57 eV.", "Up to 8 eV, the mean ε₂ of the transitions between bands has local peaks of 17 at 2.3 eV and 23 at 4.0 eV. It is already over 1 at 0.3 eV, the lowest energy that is looked at, so no onset is given. A clear window, in which it stays under 1 just above the plasmon, is looked for only where the plasmon lies under 5 eV.", "Between 0.5 and 5 eV, a small sphere of it in water absorbs with its most prominent peak at 1.36 eV, where its cross-section for each volume is 21 μm² per μm³ and ε is −4.6 + 6.6i. By 5 eV that cross-section has risen further, to 35. The sphere's plasmon needs ε₁ near −3.5 and a small ε₂."]}, "run_times": {"this_property": ["r²SCAN single point with independent-particle optics (12 atoms, 400 k-points, 217 bands, k·p interpolation between the k-points): 3.2 min on 4 vCPUs (AMD EPYC)."]}}